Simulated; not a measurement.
{"formula": "Ag3Mn3TiS8", "space_group": "R-3m", "property": "lattice thermal conductivity", "of": {"temperature_K": 300}, "method": {"name": "the phonons' Boltzmann equation with three-phonon, four-phonon and isotope scattering but none by electrons or spins, and wave-like tunnelling between branches, on forces from r²SCAN", "program": "The DFT code, phono3py 4.13 and FourPhonon 1.3, with our own scripts for the force constants", "known_error": "In our tests near 300 K, some in PBEsol, crystals that were too anharmonic for this method or had imaginary modes came out at 0.3 to 4 times the measured value."}, "notes": ["The crystal is taken as perfectly ordered, and any mixing of its elements on one kind of site, as in a solid solution, would usually lower the conductivity, and greatly if their masses differ widely.", "An element's sites are numbered in the order in which the structure lists them.", "The supercells' electrons are smeared by 0.2 eV, which weakens any anomaly that comes from the Fermi surface.", "Wavevectors q are in the reciprocal axes of the conventional cell.", "The remaining notes are on the crystal's structure and ground state.", "Without a U, r²SCAN can turn an insulating sulfide or selenide with moments into a metal, as r²SCAN did GaV₄S₈ in our tests, though most such metals had no gap in HSE06 either.", "r²SCAN can give a metal moments that are too large, or that the real one lacks, and can choose the wrong order."], "caution": "Some of these results are doubtful; see the notes after them.", "structure": {"cell": {"a": 7.093, "c": 19.056}, "sites": [["Ag", "9d", 0.5, 0, 0.5], ["Mn", "9e", 0.5, 0, 0], ["Ti", "3a", 0, 0, 0], ["S", "6c", 0, 0, 0.2575], ["S", "18h", 0.1668, 0.8332, 0.5957]], "relaxed_in": "r²SCAN", "starting_structure": "a calculated one from the Alexandria database"}, "values": {"conductivity_W_per_m_K": null}, "ground_state": {"method": "r²SCAN", "program": "dft", "energy_above_hull_meV_per_atom": 23, "magnetic_order": "ferromagnetic"}, "notes_on_the_results": {"notes": ["The conductivity isn't settled, since at 300 K the calculated widths of its phonons are on average 12.1% of their frequencies, and we trust this perturbation theory only up to 8%. The fitted force constants give no imaginary phonon.", "The solution itself came to 0.95 W/(m K), as a mean over directions. That and the figures below may be far off, and count as no values. In our tests, crystals that were too anharmonic mostly came out at 0.4 to 0.9 times their measured conductivities, but CuI at 4 times. The force constants were fitted to the forces in 84 randomly displaced supercells, without the long-range forces of Born charges, which need a gap.", "By direction, the solution came to 1.11 W/(m K) in the plane of a and b, and 0.64 along c.", "The forces are those of the ferromagnetic state that was calculated, at 0 K. Heat that the spins carry is left out, and so is their scattering of phonons. That scattering would lower the lattice's part, above all where the spins are disordered. In r²SCAN the crystal has no gap, or one of under 0.1 eV. Heat that electrons carry, which is most of a good metal's, is left out, and so is their scattering of phonons. In our test, InAs, InSb and black phosphorus, whose calculated gaps are under 0.1 eV, came within 13% of their measured conductivities. Cu, TiC and θ-TaN came within 15% of the lattice's part in published calculations that have that scattering, but W was 4 times as high. Al was about 2 to 3.5 times as high as published even without it. TiN, HfN, TaC and NbC, which were checked for their high values, were 4 to 9 times as high as published lattice parts.", "The heat capacity is 2.10 MJ/(m³ K). In displacements as large as classical thermal motion's, the cubic forces are 24% of the harmonic ones. The strongest bonds set that figure, which says little of a loosely held atom. Over all the modes, most of which carry little heat, the phonons' widths are on average 12.1% of their frequencies. Four-phonon collisions make 17% of the scattering of those that carry the heat.", "Half of the heat is carried by phonons below 68 cm⁻¹, and nine tenths below 210, in a spectrum that reaches 309. Half is carried by free paths of over 0.94 nm, in modes that hold 4.6% of the heat capacity. Half is carried by phonons that are faster than 2.0 km/s, and half by those that live longer than 0.77 ps. These medians follow whichever modes still carry the heat, so more scattering can raise them.", "By frequency, in steps of 25 cm⁻¹ from zero, the shares of the heat are 17, 28, 8, 6, 4, 6, 10, 9, 7 and 2%, with 4% above 250. By branch, counted from the lowest at each wavevector, the first 6 carry 12, 19, 11, 3, 1 and 3%, and the other 39 together 52%.", "These are the 8 modes with the largest shares of the heat on this mesh of 441 wavevectors, each with its number of equivalent wavevectors, its frequency, speed and lifetime, and their joint share: branch 2 at q = (1/7, 0, 0), ×6, 20 cm⁻¹, 2.6 km/s, 10 ps, 6.1%; branch 3 at q = (1/7, 0, 0), ×6, 36 cm⁻¹, 3.6 km/s, 3.2 ps, 3.8%; branch 3 at q = (0, 0, 1/3), ×2, 26 cm⁻¹, 4.4 km/s, 8.2 ps, 3.5%; branch 2 at q = (0, 1/7, 1/3), ×6, 19 cm⁻¹, 2.4 km/s, 7.7 ps, 3.1%; branch 1 at q = (0, 1/7, 1/3), ×6, 18 cm⁻¹, 2.3 km/s, 6.6 ps, 2.5%; branch 3 at q = (1/7, 0, 1/3), ×6, 38 cm⁻¹, 3.3 km/s, 2.3 ps, 1.8%; branch 2 at q = (1/7, 0, 1/3), ×6, 25 cm⁻¹, 2.5 km/s, 3.8 ps, 1.7%; branch 1 at q = (1/7, 0, 1/3), ×6, 22 cm⁻¹, 2.0 km/s, 5.5 ps, 1.7%. The modes nearest Γ also stand for the longer waves that the mesh misses, so their shares, and those of the lowest frequencies, depend on the mesh. The four-phonon rates are sampled at random, so the lifetime and share of a mode that is scattered mostly that way can be far off.", "It would be 11% higher without four-phonon scattering, the same with one isotope of each element, and the same by relaxation times, which treat every collision as resisting the flow. Tunnelling between modes gives 53% of it, or 0.50 W/(m K), which is left out of the shares of the heat above. Our own correction for the longest sound waves, which phono3py's mesh samples poorly, gives 5% of the conductivity. In grains of 100 nm, whose walls scatter every phonon, it is 0.92 W/(m K), or 97% as much. That includes 0.50 W/(m K) of tunnelling, which was calculated again with the walls' scattering added to the modes' widths. Of the heat in those grains, tunnelling aside, half is carried below 76 cm⁻¹ and nine tenths below 212, and the lowest three branches carry 38%. With tunnelling, the conductivity within such a grain is 1.08 W/(m K) along a, 1.08 along b and 0.61 along c. Tunnelling isn't calculated again for the mean values without four-phonon scattering and with one isotope of each element, but is held at 0.50 W/(m K).", "By the fitted force constants, the lowest optical mode at Γ is 40 cm⁻¹, moving the atoms mostly perpendicular to c, with 96% of its kinetic energy on Ag; and the lowest mode of the waves that double the cell, at q = (0, 0, 3/2), is 27 cm⁻¹, moving the atoms mostly perpendicular to c, with 52% of its kinetic energy on S (41% on S2 and 11% on S1), 29% on Mn and 19% on Ti. Under 40 cm⁻¹ the fit can be off by tens of cm⁻¹, and can hide a weak instability. A mode can be low because its atoms are heavy, so these shares needn't show which atom is held most loosely.", "At 300 K its phonons are strongly damped. Heat then also shifts their frequencies, which is left out, and can change the value by a third or more.", "A separate calculation of its harmonic spectrum, by frozen waves, found no imaginary mode at its own wavevectors."]}, "run_times": {"this_property": ["Drawing of randomly displaced supercells: 1 s on 4 vCPUs (AMD EPYC).", "r²SCAN single point, 88 runs (spin-polarised): from 41 s (60 atoms, 16 k-points) to 6.7 min (75 atoms, 40 k-points) on 16 vCPUs, summing to 3.1 h.", "phono3py and FourPhonon, phonon Boltzmann transport with three-phonon scattering and randomly sampled four-phonon processes, after a fit of force constants to given forces (15 atoms, 441 three-phonon q-points): 4.3 min on 16 vCPUs (AMD EPYC).", "Together these used 51 vCPU-hours."]}}